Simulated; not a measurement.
{"material": "amorphous Lu₀.₆La₀.₄O₁.₅ on 4H-SiC", "family": "amorphous insulators on GaN and silicon carbide", "design": {"channel": "4H-SiC", "host": "Lu", "guest": "La", "share": 0.4, "nitrogen": 0}, "what": "one periodic stack of amorphous Lu₀.₆La₀.₄O₁.₅ and 4H-SiC(0001), with two interfaces", "formula": "La14Lu22C120H24O66Si120", "method": "Quenched from the melt with the learned potential PET-MAD, and partly relaxed in r²SCAN with the channel's inner planes held. The barriers use this stack's line-up, HSE06 edges for the channel, and dielectric-dependent PBE0 edges for the vibrating glass. The channel is two mirrored halves, whose backs are capped with hydrogen and face each other across a gap.", "check_against_measurements": {"summary": "Barriers for holes were compared with 18 photoemission values from three groups, mostly of simple oxides on GaN. A change of insulator within one group's values was 0.63 eV off, against 1.03 eV for predicting no change, but among the metal oxides alone it was hardly better than predicting no change. Barriers for electrons failed the same check (1.6 eV off, no better than no change), and oxynitrides, the interface's own dipole and the other properties are unchecked.", "properties": {"barrier for holes": {"bar": "missed, with an error in a change of 0.63 eV, where 0.5 was allowed and predicting no change gives 1.03", "least_change_taken_as_resolved": "0.65 eV"}}, "failed": {"barrier for electrons": "an error in a change of 1.63 eV, against a bar of 0.50 and 1.60 for predicting no change"}}, "known_limit": "Against 12 measured cases on GaN and SiC, ten of this method's conduction edges were within about 0.8 eV, as often high as low. MgO's was about 3 eV too low, and that of an oxide of Al and Ti 1.5 eV too high. So a change in the barrier for electrons between insulators was no better than predicting none.", "caveats": ["By our own rule, a cell is partly crystallised if its cations' strongest Bragg peak is over half a perfect crystal's. Glassy ones have 0.15 to 0.4 of it, and some lie between.", "The hybrid's gaps of these glasses can miss those of real films by about 2 eV either way. Silica's is 9.9 eV against a measured 8.9 (Afanas'ev and Stesmans, 2000), and MgO's barriers on GaN are 2.3 eV for holes and 0.1 for electrons, against a measured 1.2 and 2.8 (Supardan and colleagues, 2019)."], "caution": "Some of these results are doubtful; see the notes after them.", "quench_ps": 13.8, "partly_crystallised": false, "strongest_bragg_peak_of_the_cations": 0.297, "barriers_ev": {"electrons": -0.158, "holes": 2.327}, "r2scan_gap_at_one_k_point_ev": 1.812, "largest_force_left_ev_angstrom": 0.317, "structure_from_learned_potential": {"lattice_angstrom": [[9.228, 5.328, 0.0], [-9.228, 5.328, 0.0], [0.0, 0.0, 45.448]], "sites_fractional": [["Si", 0.9972, 0.4983, 0.6028], ["Si", 0.1644, 0.8337, 0.6045], ["Si", 0.9996, 1.0, 0.603], ["Si", 0.1631, 0.3321, 0.6036], ["Si", 0.3329, 0.671, 0.602], ["Si", 0.3318, 0.1695, 0.6038], ["Si", 0.4938, 0.5027, 0.602], ["Si", 0.6635, 0.8359, 0.6037], ["Si", 0.5008, 0.0086, 0.6017], ["Si", 0.6636, 0.3382, 0.6038], ["Si", 0.8289, 0.6666, 0.6043], ["Si", 0.8359, 0.1666, 0.6011], ["C", 0.1638, 0.6677, 0.5896], ["C", 0.3295, 0.0009, 0.5894], ["C", 0.1647, 0.167, 0.5892], ["C", 0.3286, 0.5012, 0.5886], ["C", 0.4999, 0.8382, 0.5889], ["C", 0.4982, 0.3362, 0.5895], ["C", 0.6645, 0.6689, 0.5898], ["C", 0.8321, 0.9982, 0.5887], ["C", 0.6697, 0.1738, 0.589], ["C", 0.8311, 0.502, 0.5896], ["C", 0.9973, 0.8318, 0.59], ["C", 0.9999, 0.3346, 0.5884], ["Si", 0.166, 0.667, 0.5478], ["Si", 0.3319, 0.9997, 0.5479], ["Si", 0.1663, 0.1667, 0.5478], ["Si", 0.3321, 0.4998, 0.5474], ["Si", 0.5002, 0.8342, 0.5475], ["Si", 0.4997, 0.3336, 0.5478], ["Si", 0.6667, 0.6673, 0.5479], ["Si", 0.8331, 0.9992, 0.5474], ["Si", 0.6674, 0.1685, 0.5475], ["Si", 0.8327, 0.5003, 0.5479], ["Si", 0.9995, 0.8328, 0.5481], ["Si", 0.0004, 0.3338, 0.5473], ["C", 0.1667, 0.5, 0.5338], ["C", 0.3333, 0.8333, 0.5338], ["C", 0.1667, 1.0, 0.5338], ["C", 0.3333, 0.3333, 0.5338], ["C", 0.5, 0.6667, 0.5338], ["C", 0.5, 0.1667, 0.5338], ["C", 0.6667, 0.5, 0.5338], ["C", 0.8333, 0.8333, 0.5338], ["C", 0.6667, 1.0, 0.5338], ["C", 0.8333, 0.3333, 0.5338], ["C", 0.0, 0.6667, 0.5338], ["C", 0.0, 0.1667, 0.5338], ["Si", 0.1667, 0.5, 0.4922], ["Si", 0.3333, 0.8333, 0.4922], ["Si", 0.1667, 1.0, 0.4922], ["Si", 0.3333, 0.3333, 0.4922], ["Si", 0.5, 0.6667, 0.4922], ["Si", 0.5, 0.1667, 0.4922], ["Si", 0.6667, 0.5, 0.4922], ["Si", 0.8333, 0.8333, 0.4922], ["Si", 0.6667, 1.0, 0.4922], ["Si", 0.8333, 0.3333, 0.4922], ["Si", 0.0, 0.6667, 0.4922], ["Si", 0.0, 0.1667, 0.4922], ["C", 0.1667, 0.6667, 0.4783], ["C", 0.3333, 0.0, 0.4783], ["C", 0.1667, 0.1667, 0.4783], ["C", 0.3333, 0.5, 0.4783], ["C", 0.5, 0.8333, 0.4783], ["C", 0.5, 0.3333, 0.4783], ["C", 0.6667, 0.6667, 0.4783], ["C", 0.8333, 0.0, 0.4783], ["C", 0.6667, 0.1667, 0.4783], ["C", 0.8333, 0.5, 0.4783], ["C", 0.0, 0.8333, 0.4783], ["C", 0.0, 0.3333, 0.4783], ["Si", 0.1667, 0.6667, 0.4368], ["Si", 0.3333, 0.0, 0.4368], ["Si", 0.1667, 0.1667, 0.4368], ["Si", 0.3333, 0.5, 0.4368], ["Si", 0.5, 0.8333, 0.4368], ["Si", 0.5, 0.3333, 0.4368], ["Si", 0.6667, 0.6667, 0.4368], ["Si", 0.8333, 0.0, 0.4368], ["Si", 0.6667, 0.1667, 0.4368], ["Si", 0.8333, 0.5, 0.4368], ["Si", 0.0, 0.8333, 0.4368], ["Si", 0.0, 0.3333, 0.4368], ["C", 1.0, 0.5, 0.423], ["C", 0.1667, 0.8333, 0.423], ["C", 0.0, 0.0, 0.423], ["C", 0.1667, 0.3333, 0.423], ["C", 0.3333, 0.6667, 0.423], ["C", 0.3333, 0.1667, 0.423], ["C", 0.5, 0.5, 0.423], ["C", 0.6667, 0.8333, 0.423], ["C", 0.5, 1.0, 0.423], ["C", 0.6667, 0.3333, 0.423], ["C", 0.8333, 0.6667, 0.423], ["C", 0.8333, 0.1667, 0.423], ["Si", 1.0, 0.5, 0.3814], ["Si", 0.1667, 0.8333, 0.3814], ["Si", 0.0, 0.0, 0.3814], ["Si", 0.1667, 0.3333, 0.3814], ["Si", 0.3333, 0.6667, 0.3814], ["Si", 0.3333, 0.1667, 0.3814], ["Si", 0.5, 0.5, 0.3814], ["Si", 0.6667, 0.8333, 0.3814], ["Si", 0.5, 1.0, 0.3814], ["Si", 0.6667, 0.3333, 0.3814], ["Si", 0.8333, 0.6667, 0.3814], ["Si", 0.8333, 0.1667, 0.3814], ["C", 0.1667, 0.6667, 0.3675], ["C", 0.3333, 0.0, 0.3675], ["C", 0.1667, 0.1667, 0.3675], ["C", 0.3333, 0.5, 0.3675], ["C", 0.5, 0.8333, 0.3675], ["C", 0.5, 0.3333, 0.3675], ["C", 0.6667, 0.6667, 0.3675], ["C", 0.8333, 0.0, 0.3675], ["C", 0.6667, 0.1667, 0.3675], ["C", 0.8333, 0.5, 0.3675], ["C", 0.0, 0.8333, 0.3675], ["C", 0.0, 0.3333, 0.3675], ["H", 0.1667, 0.6667, 0.344], ["H", 0.3333, 0.0, 0.344], ["H", 0.1667, 0.1667, 0.344], ["H", 0.3333, 0.5, 0.344], ["H", 0.5, 0.8333, 0.344], ["H", 0.5, 0.3333, 0.344], ["H", 0.6667, 0.6667, 0.344], ["H", 0.8333, 0.0, 0.344], ["H", 0.6667, 0.1667, 0.344], ["H", 0.8333, 0.5, 0.344], ["H", 0.0, 0.8333, 0.344], ["H", 0.0, 0.3333, 0.344], ["Si", 0.9995, 0.5024, 0.0007], ["Si", 0.1685, 0.8331, 0.0035], ["Si", 0.0112, 0.006, 0.9989], ["Si", 0.1672, 0.337, 0.0002], ["Si", 0.336, 0.668, 0.9974], ["Si", 0.3369, 0.1664, 0.9995], ["Si", 0.4959, 0.4928, 0.9996], ["Si", 0.6644, 0.8274, 0.9979], ["Si", 0.5063, 0.0028, 0.9989], ["Si", 0.6731, 0.3399, 0.9992], ["Si", 0.8345, 0.6715, 0.0001], ["Si", 0.8362, 0.1653, 0.9993], ["C", 0.1703, 0.6667, 0.0139], ["C", 0.3376, 0.0006, 0.0138], ["C", 0.1723, 0.1714, 0.014], ["C", 0.3342, 0.5025, 0.0137], ["C", 0.5018, 0.834, 0.0126], ["C", 0.5026, 0.3313, 0.0138], ["C", 0.6638, 0.6635, 0.0135], ["C", 0.8357, 0.9966, 0.0123], ["C", 0.6705, 0.1696, 0.0133], ["C", 0.8355, 0.505, 0.0145], ["C", 0.0033, 0.8368, 0.0142], ["C", 0.9995, 0.3341, 0.0139], ["Si", 0.1676, 0.6666, 0.0556], ["Si", 0.3342, 0.0002, 0.0555], ["Si", 0.1677, 0.1678, 0.0552], ["Si", 0.3336, 0.5009, 0.055], ["Si", 0.5004, 0.8332, 0.0546], ["Si", 0.5005, 0.333, 0.0551], ["Si", 0.6657, 0.666, 0.055], ["Si", 0.8335, 0.999, 0.0545], ["Si", 0.6674, 0.1672, 0.0549], ["Si", 0.8332, 0.5006, 0.0555], ["Si", 0.0004, 0.834, 0.0557], ["Si", 0.9995, 0.3331, 0.0553], ["C", 0.1667, 0.5, 0.0691], ["C", 0.3333, 0.8333, 0.0691], ["C", 0.1667, 1.0, 0.0691], ["C", 0.3333, 0.3333, 0.0691], ["C", 0.5, 0.6667, 0.0691], ["C", 0.5, 0.1667, 0.0691], ["C", 0.6667, 0.5, 0.0691], ["C", 0.8333, 0.8333, 0.0691], ["C", 0.6667, 1.0, 0.0691], ["C", 0.8333, 0.3333, 0.0691], ["C", 0.0, 0.6667, 0.0691], ["C", 0.0, 0.1667, 0.0691], ["Si", 0.1667, 0.5, 0.1108], ["Si", 0.3333, 0.8333, 0.1108], ["Si", 0.1667, 1.0, 0.1108], ["Si", 0.3333, 0.3333, 0.1108], ["Si", 0.5, 0.6667, 0.1108], ["Si", 0.5, 0.1667, 0.1108], ["Si", 0.6667, 0.5, 0.1108], ["Si", 0.8333, 0.8333, 0.1108], ["Si", 0.6667, 1.0, 0.1108], ["Si", 0.8333, 0.3333, 0.1108], ["Si", 0.0, 0.6667, 0.1108], ["Si", 0.0, 0.1667, 0.1108], ["C", 0.1667, 0.6667, 0.1247], ["C", 0.3333, 0.0, 0.1247], ["C", 0.1667, 0.1667, 0.1247], ["C", 0.3333, 0.5, 0.1247], ["C", 0.5, 0.8333, 0.1247], ["C", 0.5, 0.3333, 0.1247], ["C", 0.6667, 0.6667, 0.1247], ["C", 0.8333, 0.0, 0.1247], ["C", 0.6667, 0.1667, 0.1247], ["C", 0.8333, 0.5, 0.1247], ["C", 0.0, 0.8333, 0.1247], ["C", 0.0, 0.3333, 0.1247], ["Si", 0.1667, 0.6667, 0.1662], ["Si", 0.3333, 0.0, 0.1662], ["Si", 0.1667, 0.1667, 0.1662], ["Si", 0.3333, 0.5, 0.1662], ["Si", 0.5, 0.8333, 0.1662], ["Si", 0.5, 0.3333, 0.1662], ["Si", 0.6667, 0.6667, 0.1662], ["Si", 0.8333, 0.0, 0.1662], ["Si", 0.6667, 0.1667, 0.1662], ["Si", 0.8333, 0.5, 0.1662], ["Si", 0.0, 0.8333, 0.1662], ["Si", 0.0, 0.3333, 0.1662], ["C", 1.0, 0.5, 0.1799], ["C", 0.1667, 0.8333, 0.1799], ["C", 0.0, 0.0, 0.1799], ["C", 0.1667, 0.3333, 0.1799], ["C", 0.3333, 0.6667, 0.1799], ["C", 0.3333, 0.1667, 0.1799], ["C", 0.5, 0.5, 0.1799], ["C", 0.6667, 0.8333, 0.1799], ["C", 0.5, 1.0, 0.1799], ["C", 0.6667, 0.3333, 0.1799], ["C", 0.8333, 0.6667, 0.1799], ["C", 0.8333, 0.1667, 0.1799], ["Si", 1.0, 0.5, 0.2216], ["Si", 0.1667, 0.8333, 0.2216], ["Si", 0.0, 0.0, 0.2216], ["Si", 0.1667, 0.3333, 0.2216], ["Si", 0.3333, 0.6667, 0.2216], ["Si", 0.3333, 0.1667, 0.2216], ["Si", 0.5, 0.5, 0.2216], ["Si", 0.6667, 0.8333, 0.2216], ["Si", 0.5, 1.0, 0.2216], ["Si", 0.6667, 0.3333, 0.2216], ["Si", 0.8333, 0.6667, 0.2216], ["Si", 0.8333, 0.1667, 0.2216], ["C", 0.1667, 0.6667, 0.2355], ["C", 0.3333, 0.0, 0.2355], ["C", 0.1667, 0.1667, 0.2355], ["C", 0.3333, 0.5, 0.2355], ["C", 0.5, 0.8333, 0.2355], ["C", 0.5, 0.3333, 0.2355], ["C", 0.6667, 0.6667, 0.2355], ["C", 0.8333, 0.0, 0.2355], ["C", 0.6667, 0.1667, 0.2355], ["C", 0.8333, 0.5, 0.2355], ["C", 0.0, 0.8333, 0.2355], ["C", 0.0, 0.3333, 0.2355], ["H", 0.1667, 0.6667, 0.259], ["H", 0.3333, 0.0, 0.259], ["H", 0.1667, 0.1667, 0.259], ["H", 0.3333, 0.5, 0.259], ["H", 0.5, 0.8333, 0.259], ["H", 0.5, 0.3333, 0.259], ["H", 0.6667, 0.6667, 0.259], ["H", 0.8333, 0.0, 0.259], ["H", 0.6667, 0.1667, 0.259], ["H", 0.8333, 0.5, 0.259], ["H", 0.0, 0.8333, 0.259], ["H", 0.0, 0.3333, 0.259], ["Lu", 0.8357, 0.9961, 0.6669], ["O", 0.3582, 0.2111, 0.7621], ["Lu", 0.0845, 0.0771, 0.8729], ["O", 0.5132, 0.2683, 0.8121], ["O", 0.9053, 0.4097, 0.81], ["O", 0.6969, 0.2486, 0.8513], ["La", 0.3048, 0.949, 0.933], ["O", 0.3311, 0.6661, 0.9614], ["O", 0.6634, 0.3509, 0.6408], ["O", 0.1751, 0.7136, 0.8085], ["Lu", 0.9825, 0.6468, 0.6685], ["Lu", 0.4562, 0.122, 0.7362], ["O", 0.332, 0.9369, 0.7624], ["O", 0.8346, 0.1557, 0.9636], ["La", 0.0517, 0.1296, 0.8012], ["La", 0.1851, 0.0308, 0.6744], ["O", 0.7629, 0.5966, 0.7074], ["O", 0.0987, 0.2465, 0.8456], ["O", 0.6804, 0.2256, 0.7448], ["Lu", 0.6962, 0.1967, 0.9352], ["O", 0.1772, 0.0273, 0.8317], ["Lu", 0.4002, 0.8103, 0.7921], ["O", 0.8393, 0.6904, 0.965], ["La", 0.482, 0.8844, 0.6715], ["O", 0.5644, 0.7183, 0.8856], ["O", 0.5102, 0.033, 0.6367], ["La", 0.6945, 0.7732, 0.8006], ["O", 0.0366, 0.0201, 0.9635], ["O", 0.5586, 0.6146, 0.7654], ["O", 0.002, 0.5154, 0.9654], ["Lu", 0.8824, 0.8177, 0.7251], ["O", 0.4497, 0.4965, 0.6966], ["O", 0.6224, 0.9325, 0.7695], ["O", 0.8902, 0.6659, 0.8379], ["O", 0.4787, 0.73, 0.8258], ["O", 0.0211, 0.6109, 0.7529], ["O", 0.586, 0.5388, 0.8339], ["Lu", 0.7701, 0.0673, 0.7348], ["O", 0.9025, 0.4505, 0.6959], ["O", 0.985, 0.4876, 0.6388], ["Lu", 0.7397, 0.6862, 0.8709], ["O", 0.4707, 0.9985, 0.8203], ["O", 0.1536, 0.8272, 0.6411], ["O", 0.1532, 0.5293, 0.8713], ["O", 0.3574, 0.902, 0.8798], ["O", 0.9989, 0.995, 0.6392], ["Lu", 0.8629, 0.557, 0.9346], ["O", 0.5126, 0.1516, 0.9114], ["O", 0.9339, 0.2066, 0.7673], ["O", 0.6873, 0.8434, 0.7125], ["O", 0.6621, 0.8433, 0.6399], ["Lu", 0.6215, 0.5039, 0.6695], ["O", 0.8793, 0.3828, 0.912], ["La", 0.9192, 0.2812, 0.8716], ["Lu", 0.2187, 0.7638, 0.7282], ["O", 0.0608, 0.8036, 0.7034], ["O", 0.1615, 0.3421, 0.9645], ["O", 0.1615, 0.3321, 0.6393], ["La", 0.3447, 0.503, 0.8558], ["Lu", 0.8016, 0.2914, 0.664], ["Lu", 0.5426, 0.6169, 0.9308], ["La", 0.1091, 0.4711, 0.7825], ["O", 0.3109, 0.6718, 0.6977], ["La", 0.1447, 0.5027, 0.9282], ["Lu", 0.4654, 0.4124, 0.787], ["Lu", 0.8099, 0.465, 0.7371], ["O", 0.694, 0.3587, 0.9636], ["O", 0.8184, 0.6548, 0.6413], ["O", 0.0523, 0.1997, 0.9073], ["O", 0.8052, 0.0198, 0.8242], ["La", 0.5767, 0.9192, 0.8653], ["O", 0.7386, 0.0713, 0.9002], ["O", 0.3617, 0.9796, 0.7015], ["O", 0.3342, 0.1532, 0.9638], ["O", 0.0815, 0.7045, 0.9137], ["O", 0.332, 0.1737, 0.6392], ["O", 0.3402, 0.6803, 0.6378], ["O", 0.5111, 0.0125, 0.9631], ["Lu", 0.4822, 0.6612, 0.7276], ["O", 0.2646, 0.3874, 0.7995], ["O", 0.2484, 0.1001, 0.9005], ["O", 0.8498, 0.1621, 0.6369], ["La", 0.8549, 0.9798, 0.9314], ["O", 0.9343, 0.8629, 0.7726], ["Lu", 0.976, 0.6991, 0.7923], ["Lu", 0.3355, 0.0658, 0.8001], ["La", 0.1299, 0.7286, 0.8635], ["O", 0.6532, 0.8097, 0.9618], ["O", 0.9758, 0.0206, 0.7032], ["La", 0.4501, 0.1548, 0.8674], ["O", 0.4738, 0.4665, 0.9644], ["O", 0.4827, 0.5111, 0.6379], ["O", 0.8965, 0.8911, 0.8842], ["O", 0.7266, 0.0995, 0.6903], ["O", 0.7535, 0.5275, 0.781], ["O", 0.6974, 0.5691, 0.9084], ["La", 0.7173, 0.1579, 0.801], ["Lu", 0.3043, 0.5053, 0.665], ["O", 0.3113, 0.6586, 0.7562], ["Lu", 0.7285, 0.4411, 0.826], ["Lu", 0.2513, 0.2546, 0.9345], ["O", 0.3466, 0.4532, 0.9081]]}, "structure_after_r2scan": {"lattice_angstrom": [[9.228, 5.328, 0.0], [-9.228, 5.328, 0.0], [0.0, 0.0, 45.448]], "sites_fractional": [["Si", 0.9959, 0.494, 0.6025], ["Si", 0.1652, 0.8328, 0.6039], ["Si", 0.9988, 0.9982, 0.6031], ["Si", 0.1624, 0.3297, 0.6033], ["Si", 0.3324, 0.6692, 0.6019], ["Si", 0.3307, 0.1673, 0.6039], ["Si", 0.4953, 0.5012, 0.6023], ["Si", 0.6629, 0.8336, 0.6036], ["Si", 0.5027, 0.0085, 0.6023], ["Si", 0.6605, 0.3371, 0.6026], ["Si", 0.829, 0.6655, 0.6041], ["Si", 0.8364, 0.1648, 0.6009], ["C", 0.163, 0.6653, 0.5897], ["C", 0.3313, 0.0002, 0.5897], ["C", 0.164, 0.1648, 0.5893], ["C", 0.3296, 0.4998, 0.589], ["C", 0.4995, 0.8373, 0.5892], ["C", 0.4954, 0.3342, 0.589], ["C", 0.6647, 0.6673, 0.5899], ["C", 0.8316, 0.9963, 0.5887], ["C", 0.6701, 0.1731, 0.589], ["C", 0.8311, 0.501, 0.5896], ["C", 0.9974, 0.8309, 0.5901], ["C", 0.9999, 0.3324, 0.5881], ["Si", 0.1658, 0.6665, 0.5478], ["Si", 0.3323, 0.9996, 0.548], ["Si", 0.1662, 0.1663, 0.5478], ["Si", 0.3322, 0.4995, 0.5476], ["Si", 0.5001, 0.8342, 0.5476], ["Si", 0.4988, 0.3332, 0.5476], ["Si", 0.6667, 0.667, 0.5479], ["Si", 0.833, 0.9989, 0.5474], ["Si", 0.6675, 0.1683, 0.5474], ["Si", 0.8328, 0.5003, 0.5478], ["Si", 0.9994, 0.8326, 0.5481], ["Si", 0.0003, 0.3333, 0.5472], ["C", 0.1667, 0.5, 0.5338], ["C", 0.3333, 0.8333, 0.5338], ["C", 0.1667, 1.0, 0.5338], ["C", 0.3333, 0.3333, 0.5338], ["C", 0.5, 0.6667, 0.5338], ["C", 0.5, 0.1667, 0.5338], ["C", 0.6667, 0.5, 0.5338], ["C", 0.8333, 0.8333, 0.5338], ["C", 0.6667, 1.0, 0.5338], ["C", 0.8333, 0.3333, 0.5338], ["C", 0.0, 0.6667, 0.5338], ["C", 0.0, 0.1667, 0.5338], ["Si", 0.1667, 0.5, 0.4922], ["Si", 0.3333, 0.8333, 0.4922], ["Si", 0.1667, 1.0, 0.4922], ["Si", 0.3333, 0.3333, 0.4922], ["Si", 0.5, 0.6667, 0.4922], ["Si", 0.5, 0.1667, 0.4922], ["Si", 0.6667, 0.5, 0.4922], ["Si", 0.8333, 0.8333, 0.4922], ["Si", 0.6667, 1.0, 0.4922], ["Si", 0.8333, 0.3333, 0.4922], ["Si", 0.0, 0.6667, 0.4922], ["Si", 0.0, 0.1667, 0.4922], ["C", 0.1667, 0.6667, 0.4783], ["C", 0.3333, 0.0, 0.4783], ["C", 0.1667, 0.1667, 0.4783], ["C", 0.3333, 0.5, 0.4783], ["C", 0.5, 0.8333, 0.4783], ["C", 0.5, 0.3333, 0.4783], ["C", 0.6667, 0.6667, 0.4783], ["C", 0.8333, 0.0, 0.4783], ["C", 0.6667, 0.1667, 0.4783], ["C", 0.8333, 0.5, 0.4783], ["C", 0.0, 0.8333, 0.4783], ["C", 0.0, 0.3333, 0.4783], ["Si", 0.1667, 0.6667, 0.4368], ["Si", 0.3333, 0.0, 0.4368], ["Si", 0.1667, 0.1667, 0.4368], ["Si", 0.3333, 0.5, 0.4368], ["Si", 0.5, 0.8333, 0.4368], ["Si", 0.5, 0.3333, 0.4368], ["Si", 0.6667, 0.6667, 0.4368], ["Si", 0.8333, 0.0, 0.4368], ["Si", 0.6667, 0.1667, 0.4368], ["Si", 0.8333, 0.5, 0.4368], ["Si", 0.0, 0.8333, 0.4368], ["Si", 0.0, 0.3333, 0.4368], ["C", 1.0, 0.5, 0.423], ["C", 0.1667, 0.8333, 0.423], ["C", 0.0, 0.0, 0.423], ["C", 0.1667, 0.3333, 0.423], ["C", 0.3333, 0.6667, 0.423], ["C", 0.3333, 0.1667, 0.423], ["C", 0.5, 0.5, 0.423], ["C", 0.6667, 0.8333, 0.423], ["C", 0.5, 1.0, 0.423], ["C", 0.6667, 0.3333, 0.423], ["C", 0.8333, 0.6667, 0.423], ["C", 0.8333, 0.1667, 0.423], ["Si", 1.0, 0.5, 0.3814], ["Si", 0.1667, 0.8333, 0.3814], ["Si", 0.0, 0.0, 0.3814], ["Si", 0.1667, 0.3333, 0.3814], ["Si", 0.3333, 0.6667, 0.3814], ["Si", 0.3333, 0.1667, 0.3814], ["Si", 0.5, 0.5, 0.3814], ["Si", 0.6667, 0.8333, 0.3814], ["Si", 0.5, 1.0, 0.3814], ["Si", 0.6667, 0.3333, 0.3814], ["Si", 0.8333, 0.6667, 0.3814], ["Si", 0.8333, 0.1667, 0.3814], ["C", 0.1667, 0.6667, 0.3675], ["C", 0.3333, 0.0, 0.3675], ["C", 0.1667, 0.1667, 0.3675], ["C", 0.3333, 0.5, 0.3675], ["C", 0.5, 0.8333, 0.3675], ["C", 0.5, 0.3333, 0.3675], ["C", 0.6667, 0.6667, 0.3675], ["C", 0.8333, 0.0, 0.3675], ["C", 0.6667, 0.1667, 0.3675], ["C", 0.8333, 0.5, 0.3675], ["C", 0.0, 0.8333, 0.3675], ["C", 0.0, 0.3333, 0.3675], ["H", 0.1667, 0.6667, 0.344], ["H", 0.3333, 0.0, 0.344], ["H", 0.1667, 0.1667, 0.344], ["H", 0.3333, 0.5, 0.344], ["H", 0.5, 0.8333, 0.344], ["H", 0.5, 0.3333, 0.344], ["H", 0.6667, 0.6667, 0.344], ["H", 0.8333, 0.0, 0.344], ["H", 0.6667, 0.1667, 0.344], ["H", 0.8333, 0.5, 0.344], ["H", 0.0, 0.8333, 0.344], ["H", 0.0, 0.3333, 0.344], ["Si", 0.9979, 0.4997, 0.001], ["Si", 0.1666, 0.831, 0.0089], ["Si", 0.0102, 0.0054, 0.9992], ["Si", 0.1667, 0.3357, 0.0002], ["Si", 0.3369, 0.6676, 0.9977], ["Si", 0.3358, 0.1652, 0.9995], ["Si", 0.4949, 0.4906, 0.9999], ["Si", 0.6639, 0.8255, 0.9981], ["Si", 0.5071, 0.0007, 0.999], ["Si", 0.6726, 0.3378, 0.9992], ["Si", 0.8328, 0.6684, 0.0002], ["Si", 0.8355, 0.1629, 0.9994], ["C", 0.1694, 0.6651, 0.014], ["C", 0.3364, 0.9983, 0.0135], ["C", 0.1718, 0.1703, 0.014], ["C", 0.3336, 0.5015, 0.0136], ["C", 0.5018, 0.8327, 0.0128], ["C", 0.502, 0.3291, 0.0138], ["C", 0.6632, 0.6615, 0.0135], ["C", 0.8352, 0.9948, 0.0124], ["C", 0.6701, 0.1679, 0.0132], ["C", 0.8349, 0.5032, 0.0145], ["C", 0.0015, 0.8351, 0.0144], ["C", 0.9991, 0.3324, 0.0139], ["Si", 0.1675, 0.6657, 0.0562], ["Si", 0.3346, 0.0004, 0.0561], ["Si", 0.1677, 0.1681, 0.0552], ["Si", 0.3338, 0.5008, 0.0549], ["Si", 0.5009, 0.8329, 0.0546], ["Si", 0.5004, 0.3328, 0.0551], ["Si", 0.6653, 0.6652, 0.0549], ["Si", 0.8334, 0.9989, 0.0545], ["Si", 0.6676, 0.167, 0.0548], ["Si", 0.8326, 0.4998, 0.0554], ["Si", 0.9993, 0.8336, 0.0563], ["Si", 0.9991, 0.3326, 0.0552], ["C", 0.1667, 0.5, 0.0691], ["C", 0.3333, 0.8333, 0.0691], ["C", 0.1667, 1.0, 0.0691], ["C", 0.3333, 0.3333, 0.0691], ["C", 0.5, 0.6667, 0.0691], ["C", 0.5, 0.1667, 0.0691], ["C", 0.6667, 0.5, 0.0691], ["C", 0.8333, 0.8333, 0.0691], ["C", 0.6667, 1.0, 0.0691], ["C", 0.8333, 0.3333, 0.0691], ["C", 0.0, 0.6667, 0.0691], ["C", 0.0, 0.1667, 0.0691], ["Si", 0.1667, 0.5, 0.1108], ["Si", 0.3333, 0.8333, 0.1108], ["Si", 0.1667, 1.0, 0.1108], ["Si", 0.3333, 0.3333, 0.1108], ["Si", 0.5, 0.6667, 0.1108], ["Si", 0.5, 0.1667, 0.1108], ["Si", 0.6667, 0.5, 0.1108], ["Si", 0.8333, 0.8333, 0.1108], ["Si", 0.6667, 1.0, 0.1108], ["Si", 0.8333, 0.3333, 0.1108], ["Si", 0.0, 0.6667, 0.1108], ["Si", 0.0, 0.1667, 0.1108], ["C", 0.1667, 0.6667, 0.1247], ["C", 0.3333, 0.0, 0.1247], ["C", 0.1667, 0.1667, 0.1247], ["C", 0.3333, 0.5, 0.1247], ["C", 0.5, 0.8333, 0.1247], ["C", 0.5, 0.3333, 0.1247], ["C", 0.6667, 0.6667, 0.1247], ["C", 0.8333, 0.0, 0.1247], ["C", 0.6667, 0.1667, 0.1247], ["C", 0.8333, 0.5, 0.1247], ["C", 0.0, 0.8333, 0.1247], ["C", 0.0, 0.3333, 0.1247], ["Si", 0.1667, 0.6667, 0.1662], ["Si", 0.3333, 0.0, 0.1662], ["Si", 0.1667, 0.1667, 0.1662], ["Si", 0.3333, 0.5, 0.1662], ["Si", 0.5, 0.8333, 0.1662], ["Si", 0.5, 0.3333, 0.1662], ["Si", 0.6667, 0.6667, 0.1662], ["Si", 0.8333, 0.0, 0.1662], ["Si", 0.6667, 0.1667, 0.1662], ["Si", 0.8333, 0.5, 0.1662], ["Si", 0.0, 0.8333, 0.1662], ["Si", 0.0, 0.3333, 0.1662], ["C", 1.0, 0.5, 0.1799], ["C", 0.1667, 0.8333, 0.1799], ["C", 0.0, 0.0, 0.1799], ["C", 0.1667, 0.3333, 0.1799], ["C", 0.3333, 0.6667, 0.1799], ["C", 0.3333, 0.1667, 0.1799], ["C", 0.5, 0.5, 0.1799], ["C", 0.6667, 0.8333, 0.1799], ["C", 0.5, 1.0, 0.1799], ["C", 0.6667, 0.3333, 0.1799], ["C", 0.8333, 0.6667, 0.1799], ["C", 0.8333, 0.1667, 0.1799], ["Si", 1.0, 0.5, 0.2216], ["Si", 0.1667, 0.8333, 0.2216], ["Si", 0.0, 0.0, 0.2216], ["Si", 0.1667, 0.3333, 0.2216], ["Si", 0.3333, 0.6667, 0.2216], ["Si", 0.3333, 0.1667, 0.2216], ["Si", 0.5, 0.5, 0.2216], ["Si", 0.6667, 0.8333, 0.2216], ["Si", 0.5, 1.0, 0.2216], ["Si", 0.6667, 0.3333, 0.2216], ["Si", 0.8333, 0.6667, 0.2216], ["Si", 0.8333, 0.1667, 0.2216], ["C", 0.1667, 0.6667, 0.2355], ["C", 0.3333, 0.0, 0.2355], ["C", 0.1667, 0.1667, 0.2355], ["C", 0.3333, 0.5, 0.2355], ["C", 0.5, 0.8333, 0.2355], ["C", 0.5, 0.3333, 0.2355], ["C", 0.6667, 0.6667, 0.2355], ["C", 0.8333, 0.0, 0.2355], ["C", 0.6667, 0.1667, 0.2355], ["C", 0.8333, 0.5, 0.2355], ["C", 0.0, 0.8333, 0.2355], ["C", 0.0, 0.3333, 0.2355], ["H", 0.1667, 0.6667, 0.259], ["H", 0.3333, 0.0, 0.259], ["H", 0.1667, 0.1667, 0.259], ["H", 0.3333, 0.5, 0.259], ["H", 0.5, 0.8333, 0.259], ["H", 0.5, 0.3333, 0.259], ["H", 0.6667, 0.6667, 0.259], ["H", 0.8333, 0.0, 0.259], ["H", 0.6667, 0.1667, 0.259], ["H", 0.8333, 0.5, 0.259], ["H", 0.0, 0.8333, 0.259], ["H", 0.0, 0.3333, 0.259], ["Lu", 0.8318, 0.9926, 0.6665], ["O", 0.3599, 0.1957, 0.761], ["Lu", 0.0836, 0.0652, 0.8731], ["O", 0.4929, 0.2558, 0.8148], ["O", 0.9009, 0.4136, 0.8061], ["O", 0.6985, 0.2372, 0.8497], ["La", 0.3092, 0.9439, 0.9319], ["O", 0.3285, 0.6682, 0.9616], ["O", 0.6513, 0.3481, 0.6393], ["O", 0.1749, 0.7069, 0.8075], ["Lu", 0.9872, 0.6428, 0.6652], ["Lu", 0.4551, 0.1039, 0.7357], ["O", 0.3303, 0.9202, 0.7611], ["O", 0.833, 0.1499, 0.9638], ["La", 0.0489, 0.1139, 0.8015], ["La", 0.1809, 0.0257, 0.6739], ["O", 0.7229, 0.5916, 0.7152], ["O", 0.0951, 0.2341, 0.8458], ["O", 0.6787, 0.2141, 0.746], ["Lu", 0.6958, 0.1918, 0.9355], ["O", 0.1765, 0.0104, 0.8327], ["Lu", 0.4017, 0.7935, 0.7908], ["O", 0.8417, 0.6891, 0.9651], ["La", 0.4775, 0.8741, 0.671], ["O", 0.5674, 0.7147, 0.8865], ["O", 0.5222, 0.0377, 0.6376], ["La", 0.6927, 0.7548, 0.8009], ["O", 0.0358, 0.0153, 0.9638], ["O", 0.5355, 0.6051, 0.7679], ["O", 0.0041, 0.5162, 0.9657], ["Lu", 0.8777, 0.8098, 0.7258], ["O", 0.4385, 0.4702, 0.6962], ["O", 0.6261, 0.9228, 0.7693], ["O", 0.8848, 0.652, 0.8381], ["O", 0.4736, 0.7181, 0.8267], ["O", 0.0076, 0.5924, 0.7506], ["O", 0.5837, 0.5309, 0.8361], ["Lu", 0.7722, 0.055, 0.7335], ["O", 0.8395, 0.4459, 0.6915], ["O", 0.9802, 0.4751, 0.6387], ["Lu", 0.7382, 0.676, 0.8718], ["O", 0.4717, 0.9874, 0.8184], ["O", 0.1571, 0.8274, 0.6406], ["O", 0.152, 0.5219, 0.8715], ["O", 0.3562, 0.8918, 0.8794], ["O", 0.9962, 0.9912, 0.6395], ["Lu", 0.865, 0.554, 0.9349], ["O", 0.5131, 0.1396, 0.9106], ["O", 0.9337, 0.193, 0.7676], ["O", 0.6738, 0.8339, 0.7107], ["O", 0.6602, 0.8387, 0.6399], ["Lu", 0.6293, 0.499, 0.6709], ["O", 0.8794, 0.3779, 0.9125], ["La", 0.9201, 0.2728, 0.8725], ["Lu", 0.2117, 0.7502, 0.7274], ["O", 0.0464, 0.7888, 0.7026], ["O", 0.1611, 0.3388, 0.9644], ["O", 0.1586, 0.3264, 0.6391], ["La", 0.3455, 0.4955, 0.8563], ["Lu", 0.7765, 0.2751, 0.6613], ["Lu", 0.543, 0.6122, 0.9313], ["La", 0.1043, 0.4549, 0.7801], ["O", 0.3061, 0.6582, 0.6971], ["La", 0.1467, 0.5005, 0.9286], ["Lu", 0.4564, 0.3948, 0.7857], ["Lu", 0.7884, 0.4542, 0.7378], ["O", 0.6949, 0.3553, 0.9636], ["O", 0.8215, 0.6543, 0.6416], ["O", 0.0516, 0.1898, 0.9074], ["O", 0.8019, 0.0041, 0.8242], ["La", 0.5794, 0.9129, 0.8648], ["O", 0.7395, 0.065, 0.9005], ["O", 0.3513, 0.9669, 0.7005], ["O", 0.3317, 0.1458, 0.9639], ["O", 0.0845, 0.7022, 0.9141], ["O", 0.3286, 0.1679, 0.6396], ["O", 0.3383, 0.675, 0.6378], ["O", 0.5101, 0.0091, 0.9633], ["Lu", 0.4808, 0.6416, 0.7264], ["O", 0.2533, 0.3655, 0.7978], ["O", 0.2499, 0.0939, 0.9008], ["O", 0.8501, 0.1585, 0.6367], ["La", 0.8546, 0.9726, 0.9318], ["O", 0.9297, 0.8443, 0.7731], ["Lu", 0.97, 0.6749, 0.7925], ["Lu", 0.3299, 0.0466, 0.7996], ["La", 0.1277, 0.7212, 0.8632], ["O", 0.6517, 0.8058, 0.962], ["O", 0.9606, 0.0196, 0.7057], ["La", 0.4467, 0.1438, 0.8667], ["O", 0.4718, 0.462, 0.9647], ["O", 0.4902, 0.5086, 0.6385], ["O", 0.8978, 0.8799, 0.8854], ["O", 0.7189, 0.0957, 0.6905], ["O", 0.7305, 0.5124, 0.7816], ["O", 0.6966, 0.562, 0.9096], ["La", 0.7196, 0.1465, 0.7997], ["Lu", 0.3078, 0.4963, 0.6637], ["O", 0.3022, 0.6421, 0.7545], ["Lu", 0.7178, 0.4267, 0.8259], ["Lu", 0.2502, 0.2486, 0.9348], ["O", 0.3457, 0.4494, 0.9087]]}, "definitions": "The barrier for holes is the channel's valence edge less the insulator's, and that for electrons is the insulator's conduction edge less the channel's. By our own rule, the glass's valence edge passes over one filled level for every 20 anions, which in oxides usually puts it 0.2 to 0.7 eV under the highest, and with nitrogen can put it further. Its conduction edge passes over up to as many empty levels that are spread over fewer than ten atoms.", "notes_on_the_results": {"caveats": ["Half or more of this design's stacks partly crystallised, so its mean barriers aren't those of a wholly amorphous insulator."]}, "run_times": ["r²SCAN and HSE06 on the channel's crystal (8 atoms): 8 s on 16 vCPUs (Intel Xeon).", "melt, quench and vibrations of the glass with PET-MAD, 6 runs (95 atoms): 1,425 to 1,650 s each on 4 vCPUs (AMD EPYC).", "r²SCAN relaxation of the glass in the DFT code, 6 runs (95 atoms): 229 to 767 s each on 16 vCPUs (AMD EPYC, Intel Xeon).", "levels of the glass in the DFT code, once with HSE06 and twice with dielectric-dependent PBE0, 6 runs (95 atoms): 422 to 898 s each on 16 vCPUs (AMD EPYC).", "melt and quench of the insulator on the channel with PET-MAD, 10 runs (270 atoms): 1,257 to 2,794 s each on 16 vCPUs (AMD EPYC).", "r²SCAN relaxation of the stack in the DFT code, 10 runs (366 atoms): 261 to 1,275 s each on 16 vCPUs (AMD EPYC, Intel Xeon)."]}